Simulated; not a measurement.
{"formula": "BaY2S4", "space_group": "Pnma", "property": "Seebeck coefficient against doping and temperature", "of": {"carriers": "electrons"}, "method": {"name": "Boltzmann equation at a constant relaxation time, on HSE06's bands with spin–orbit coupling, as our own script fitted them to its levels and r²SCAN's", "program": "The DFT code and BoltzTraP2 26.3.1", "known_error": "In our only tests with gaps over 1 eV in r²SCAN, on three oxides and TiCoSb, whose gaps reach 2.2 eV, it fell short of all 14 measured coefficients, typically by a third. Our checks add no k-points between the lines that a note describes, so a value can occasionally be off by several times what they show, above all where many bands cross near an edge, as in a supercell."}, "notes": ["Each mass is that of one parabolic band with as many electrons and the same conductivity or Seebeck coefficient.", "The values without an axis are for grains of all orientations side by side.", "While one sign of carrier conducts, the coefficient depends on how the relaxation time changes with energy, and not on its length. The second set of values has scattering in proportion to the density of states, which in doped crystals missed measurements by more, nearly always falling short, and sometimes had the wrong sign.", "The highest power factor is sought among the dopings of 10¹⁷ to 10²¹ per cm³ that give the coefficient the carriers' own sign, and leave the Fermi level within 0.5 eV of the gap.", "Doping only moves the Fermi level in the static crystal's bands, which is crude at 10²¹ per cm³. Phonon drag and polarons are left out, and whether the crystal can be so doped or so heated isn't calculated.", "The remaining notes are on the crystal's structure and ground state.", "The gap in r²SCAN+rVV10 is typically 20 to 30% too narrow, by our tests."], "caution": "Some of these results are doubtful; see the notes after them.", "values": {"net_doping_per_cm3": [1e+18, 1e+19, 1e+20, 1e+21], "seebeck_coefficient_microvolt_per_K": {"300 K": [-422, -230, -78, null], "600 K": [-512, -316, -138, null], "900 K": [-564, -367, -180, null]}, "seebeck_coefficient_with_scattering_by_density_of_states_microvolt_per_K": {"300 K": [-376, -188, -52, null], "600 K": [-464, -269, -97, null], "900 K": [-513, -316, -132, null]}, "seebeck_coefficient_by_axis_microvolt_per_K": {"a": {"300 K": [-424, -232, -82, null], "600 K": [-514, -318, -135, null], "900 K": [-560, -362, -171, null]}, "b": {"300 K": [-421, -229, -76, null], "600 K": [-511, -315, -138, null], "900 K": [-567, -370, -184, null]}, "c": {"300 K": [-422, -230, -78, null], "600 K": [-513, -316, -139, null], "900 K": [-562, -365, -176, null]}}, "conductivity_over_relaxation_time_1e18_per_ohm_m_s": {"300 K": [0.055, 0.55, 5.3, null], "600 K": [0.053, 0.53, 5.2, null], "900 K": [0.052, 0.51, 5.0, null]}, "conductivity_over_relaxation_time_by_axis_1e18_per_ohm_m_s": {"a": {"300 K": [0.028, 0.28, 2.9, null], "600 K": [0.028, 0.28, 2.8, null], "900 K": [0.027, 0.27, 2.6, null]}, "b": {"300 K": [0.092, 0.91, 8.8, null], "600 K": [0.089, 0.88, 8.6, null], "900 K": [0.086, 0.85, 8.3, null]}, "c": {"300 K": [0.045, 0.45, 4.3, null], "600 K": [0.044, 0.44, 4.3, null], "900 K": [0.042, 0.42, 4.1, null]}}, "fermi_level_above_the_conduction_band_bottom_eV": {"300 K": [-0.06, 0.01, 0.13, null], "600 K": [-0.18, -0.05, 0.11, null], "900 K": [-0.32, -0.13, 0.08, null]}, "conductivity_mass_in_electron_masses": {"300 K": [0.51, 0.52, 0.53, null], "600 K": [0.53, 0.53, 0.54, null], "900 K": [0.55, 0.55, 0.56, null]}, "seebeck_mass_in_electron_masses": {"300 K": [0.57, 0.57, 0.58, null], "600 K": [0.58, 0.58, 0.58, null], "900 K": [0.58, 0.58, 0.58, null]}, "highest_power_factor_over_relaxation_time_1e10_W_per_m_K2_s": {"300 K": 3.6, "600 K": 9.9, "900 K": 17}, "doping_at_that_power_factor_per_cm3": {"300 K": 4e+19, "600 K": 1e+20, "900 K": 2e+20}, "seebeck_coefficient_at_that_power_factor_microvolt_per_K": {"300 K": -129, "600 K": -135, "900 K": -147}, "gap_of_these_bands_eV": 2.64}, "structure": {"cell": {"a": 12.217, "b": 4.031, "c": 14.492}, "sites": [["Ba", "4c", 0.2424, 0.25, 0.1618], ["Y", "4c", 0.0678, 0.25, 0.3916], ["Y", "4c", 0.0788, 0.25, 0.8984], ["S", "4c", 0.0818, 0.25, 0.5774], ["S", "4c", 0.2925, 0.25, 0.8358], ["S", "4c", 0.3748, 0.25, 0.5234], ["S", "4c", 0.478, 0.25, 0.283]], "relaxed_in": "r²SCAN+rVV10", "starting_structure": "a calculated one from the Materials Project"}, "ground_state": {"method": "r²SCAN+rVV10", "program": "dft", "energy_above_hull_meV_per_atom": 0, "magnetic_order": "none"}, "notes_on_the_results": {"notes": ["The bands are r²SCAN's, corrected by a fit to HSE06's own levels at 34 k-points. Near the edges the fit misses a point that is left out of it by about 1 meV, on average.", "The bands have a gap of 2.64 eV, against a gap of 2.12 eV in r²SCAN with spin–orbit coupling.", "The sums count the calculated bands' states within 1.2 eV of the band edges, with BoltzTraP2's limit on the Fermi function's argument (fd._FD_XMAX) set to 60. For the second set, our script finds the mean squared velocity at each energy in bins of 0.005 meV, on up to eight randomly shifted k-meshes.", "BoltzTraP2 interpolated the bands from 175 k-points that symmetry leaves distinct, and misses further points near the edges by about 3 meV. The crystal's lattice planes lie up to 14.5 Å apart, so each k-point near a band edge was put on a line of 12 across the zone, at right angles to those planes. As a check, the sums were repeated with lines of half as many, and with a Fourier series that is smoother from one line to the next, each time with other random shifts. That changes the given tables of Seebeck coefficients and conductivities by 3% or less, with a coefficient's size taken as at least 86 μV/K and at most 500.", "A null Seebeck coefficient at one doping is where the Fermi level would lie over 0.5 eV beyond the gap, which wasn't calculated."]}, "run_times": {"this_property": ["r²SCAN single point (28 atoms, 12 k-points): 11 s on 4 vCPUs (AMD EPYC).", "r²SCAN single point (28 atoms, 81 k-points): 13 s on 16 vCPUs (AMD EPYC).", "r²SCAN single point with band energies (28 atoms, 12 k-points, bands at 45 k-points): 17 s on 16 vCPUs (AMD EPYC).", "r²SCAN single point with band energies (28 atoms, 12 k-points, bands at 4 k-points): 12 s on 4 vCPUs (AMD EPYC).", "r²SCAN+SOC single point with band energies, 4 runs (28 atoms, 12 k-points): from 26 s (bands at 4 k-points) to 1.8 min (bands at 66 k-points) on 16 vCPUs (AMD EPYC), summing to 4.5 min.", "Gaussian-process model of a hybrid's correction to the bands, 3 runs: 2 s each on 4 vCPUs (AMD EPYC), summing to 6 s.", "HSE06+SOC single point with band energies, 5 runs (28 atoms, 6 k-points, bands at 6 k-points, light settings): 1.9 to 2.5 min each on 32 vCPUs (AMD EPYC), summing to 11 min.", "r²SCAN+SOC single point with band energies, 2 runs (28 atoms, 12 k-points): 3.2 min (bands at 39 k-points) and 4.1 min (bands at 38 k-points) on 16 vCPUs (Intel Xeon).", "BoltzTraP2, band interpolation and Boltzmann transport, 3 runs (28 atoms, 27 bands): from 12 s to 17 s (both of those: 175 irreducible k-points) on 4 vCPUs (AMD EPYC), summing to 42 s.", "Together these used 9.2 vCPU-hours."]}}